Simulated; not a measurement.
{"series": "recombinative desorption, as the reaction changes (crystal: Si; face: (001)-2×1; cover of the other sites: H; site: the two atoms of one dimer; a guest atom: with one Sn atom just under the site)", "what_changes": "the reaction", "about": "These values are gathered from the members' own records, and the series may have further members that aren't given here. A pair of members is compared in the methods that have both. The methods disagree on it if two put it in opposite orders, each by more than any stated margin, and it's otherwise too close to tell if one is within that margin. Signs are counted likewise. A percentage is null where the mean size is within the margin. Agreement between methods doesn't show that they're right.", "quantities": [{"quantity": "the largest rise on the whole way from the reactants to the products, any desorption included, in eV", "methods_and_checks": ["Plane-wave PAW DFT on slabs in the DFT code, with no zero-point terms. A learned potential proposed the structures, r²SCAN+rVV10 converged them, and any other method is a single point on those. This sort of step missed our check against measurements. Against 6 measured barriers to the desorption of H₂ from Si, Ge and diamond, and of HCl and HBr from Ge, with zero-point terms added and the lowest of our mechanisms for each, r²SCAN+rVV10 was off by 0.33 eV on average (15% of their mean size), and too high in 4. On the same structures the error was 0.34 eV (15%) in HSE06-D3(BJ), 0.43 eV (19%) in rev-vdW-DF2, 0.49 eV (21%) in RPBE. Of 8 differences over 0.3 eV between those cases, r²SCAN+rVV10 had the right sign in 8, and was off by 0.63 eV (39%) on average. Most of the references rest on desorption peaks with an assumed prefactor, and are uncertain by about 15%. The largest misses, on diamond, are each for one mechanism. RPBE has no dispersion term, so can put a state that dispersion binds, as it does a large adsorbed molecule, far too high. The methods' agreement is therefore also counted without it."], "members": [{"member": "Cl* + H* → HCl(g), at the two atoms of one dimer (Si–Cl and Si–H)", "note": "No saddle was found.", "r²SCAN+rVV10": 2.97, "HSE06-D3(BJ)": 2.93, "rev-vdW-DF2": 2.71, "RPBE": 2.39}, {"member": "H* + H* → H₂(g), at the two atoms of one dimer (Si–H and Si–H)", "r²SCAN+rVV10": 2.61, "HSE06-D3(BJ)": 2.57, "rev-vdW-DF2": 2.44, "RPBE": 2.44}], "agreement": {"margin": 0.03, "all methods but RPBE": {"on_each_member's_sign": {"agree": 2, "disagree": 0}, "on_each_pair's_order": {"agree": 1, "disagree": 0}}, "all methods": {"on_each_member's_sign": {"agree": 2, "disagree": 0}, "on_each_pair's_order": {"agree": 0, "disagree": 1}}, "HSE06-D3(BJ) against r²SCAN+rVV10": {"on_each_member's_sign": {"agree": 2, "disagree": 0}, "on_each_pair's_order": {"agree": 1, "disagree": 0}, "mean_difference": -0.04, "mean_absolute_difference_as_percent_of_the_mean_size": 1.4, "mean_absolute_difference_in_changes_between_members_as_percent_of_their_mean_size": 0.0}, "rev-vdW-DF2 against r²SCAN+rVV10": {"on_each_member's_sign": {"agree": 2, "disagree": 0}, "on_each_pair's_order": {"agree": 1, "disagree": 0}, "mean_difference": -0.215, "mean_absolute_difference_as_percent_of_the_mean_size": 7.7, "mean_absolute_difference_in_changes_between_members_as_percent_of_their_mean_size": 25.0}, "RPBE against r²SCAN+rVV10": {"on_each_member's_sign": {"agree": 2, "disagree": 0}, "on_each_pair's_order": {"agree": 0, "disagree": 1}, "mean_difference": -0.375, "mean_absolute_difference_as_percent_of_the_mean_size": 13.4, "mean_absolute_difference_in_changes_between_members_as_percent_of_their_mean_size": 113.9}}}, {"quantity": "the reaction energy, in eV", "methods_and_checks": ["Plane-wave PAW DFT on slabs in the DFT code, with no zero-point terms. A learned potential proposed the structures, r²SCAN+rVV10 converged them, and any other method is a single point on those. This sort of step missed our check against measurements. Against 6 measured barriers to the desorption of H₂ from Si, Ge and diamond, and of HCl and HBr from Ge, with zero-point terms added and the lowest of our mechanisms for each, r²SCAN+rVV10 was off by 0.33 eV on average (15% of their mean size), and too high in 4. On the same structures the error was 0.34 eV (15%) in HSE06-D3(BJ), 0.43 eV (19%) in rev-vdW-DF2, 0.49 eV (21%) in RPBE. Of 8 differences over 0.3 eV between those cases, r²SCAN+rVV10 had the right sign in 8, and was off by 0.63 eV (39%) on average. Most of the references rest on desorption peaks with an assumed prefactor, and are uncertain by about 15%. The largest misses, on diamond, are each for one mechanism. RPBE has no dispersion term, so can put a state that dispersion binds, as it does a large adsorbed molecule, far too high. The methods' agreement is therefore also counted without it."], "members": [{"member": "Cl* + H* → HCl(g), at the two atoms of one dimer (Si–Cl and Si–H)", "r²SCAN+rVV10": 2.97, "HSE06-D3(BJ)": 2.93, "rev-vdW-DF2": 2.71, "RPBE": 2.39}, {"member": "H* + H* → H₂(g), at the two atoms of one dimer (Si–H and Si–H)", "r²SCAN+rVV10": 2.15, "HSE06-D3(BJ)": 2.13, "rev-vdW-DF2": 1.88, "RPBE": 1.74}], "agreement": {"margin": 0.03, "all methods but RPBE": {"on_each_member's_sign": {"agree": 2, "disagree": 0}, "on_each_pair's_order": {"agree": 1, "disagree": 0}}, "all methods": {"on_each_member's_sign": {"agree": 2, "disagree": 0}, "on_each_pair's_order": {"agree": 1, "disagree": 0}}, "HSE06-D3(BJ) against r²SCAN+rVV10": {"on_each_member's_sign": {"agree": 2, "disagree": 0}, "on_each_pair's_order": {"agree": 1, "disagree": 0}, "mean_difference": -0.03, "mean_absolute_difference_as_percent_of_the_mean_size": 1.2, "mean_absolute_difference_in_changes_between_members_as_percent_of_their_mean_size": 2.4}, "rev-vdW-DF2 against r²SCAN+rVV10": {"on_each_member's_sign": {"agree": 2, "disagree": 0}, "on_each_pair's_order": {"agree": 1, "disagree": 0}, "mean_difference": -0.265, "mean_absolute_difference_as_percent_of_the_mean_size": 10.4, "mean_absolute_difference_in_changes_between_members_as_percent_of_their_mean_size": 1.2}, "RPBE against r²SCAN+rVV10": {"on_each_member's_sign": {"agree": 2, "disagree": 0}, "on_each_pair's_order": {"agree": 1, "disagree": 0}, "mean_difference": -0.495, "mean_absolute_difference_as_percent_of_the_mean_size": 19.3, "mean_absolute_difference_in_changes_between_members_as_percent_of_their_mean_size": 20.7}}}]}